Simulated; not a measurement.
{"formula": "NdBi2O4I", "space_group": "P4/mmm", "property": "point defect", "of": {"defect": "Nd vacancy"}, "method": {"name": "HSE06 supercell at one k-point, with the atoms held where r²SCAN left them after a search in PBEsol, and corrected for its size", "program": "VASP 6.6.1, with our DFT code for the band gap and the permittivities, and pydefect 0.10.1 for the correction", "known_error": "This sort of defect wasn't checked systematically, but donors' levels deeper than 0.1 eV were 0.3 eV from measured ones on average, and anion vacancies' 0.5 eV; it binds localised holes less deeply than our study in r²SCAN, by up to 2 eV in the widest gaps."}, "notes": ["Charges from +3 to −3 were calculated, in a supercell of 64 atoms whose images lie 11.3 Å apart. There, at one mean-value k-point, away from Γ, VASP relaxed 36 defect structures with PBEsol, and then, with r²SCAN, the best at each charge that the defect held. A relaxation stops, often at its first step in the second functional, once it is predicted to gain under 4 meV more in the first or 8 meV in the second, and that gain is counted. One that runs out of steps may have up to 50 meV left. The size correction (after Kumagai and Oba) uses a static permittivity of 17 to 37 by axis.", "Each charge's spin was chosen at a k-point that splits degenerate levels, and in PBEsol unless another came close there, so a higher one may be the true one. Only the nearest neighbours are listed, so longer bonds may be left out.", "The remaining notes are on the crystal's structure and ground state.", "Nd is calculated as trivalent, with its 4f electrons held in the core, so their moment and levels are left out. Its PAW file is pslibrary's, regenerated with an added f projector that was set by agreement with VASP.", "The gap in r²SCAN is typically 20 to 30% too narrow, by our tests.", "With spin–orbit coupling a gap in r²SCAN is usually too narrow, so it needn't be nearer the real one than the gap without.", "The ground state's values with spin–orbit coupling are our DFT code's without it, plus the changes that VASP finds in r²SCAN, since our DFT code can't add it with our PAW files that hold 4f electrons in the core."], "caution": "Some of these results are doubtful; see the notes after them.", "structure": {"cell": {"a": 3.978, "c": 9.744}, "sites": [["Nd", "1a", 0, 0, 0], ["Bi", "2h", 0.5, 0.5, 0.2587], ["O", "4i", 0, 0.5, 0.1499], ["I", "1b", 0, 0, 0.5]], "relaxed_in": "r²SCAN", "starting_structure": "a measured one from the Crystallography Open Database"}, "values": {"host_band_gap_eV": 2.04, "stable_charges": null, "transition_levels": [{"charges": "+2/+1", "above_valence_band_eV": null, "below_conduction_band_eV": null}, {"charges": "+1/-3", "above_valence_band_eV": null, "below_conduction_band_eV": null}]}, "ground_state": {"method": "r²SCAN", "program": "our DFT code", "energy_above_hull_meV_per_atom": 0, "magnetic_order_without_4f_moments": "none"}, "notes_on_the_results": {"notes": ["VASP then ran HSE06 on seven of the defect's structures and on the perfect cell, with the atoms held. Those are the states that were stable in r²SCAN or might become so, and the hybrid hasn't tested any other charge. The valence-band top is the perfect cell's highest level, moved by r²SCAN's step from its k-point to the true top, and the gap of 2.0 eV is HSE06's by our DFT code. These values leave out spin–orbit coupling, which narrows the ground state's gap by 0.34 eV. The 4f electrons of Nd are held in the core, so any band edge, level or trapping that they would bring is left out.", "As the Fermi level rises through the gap, the defect's charge seems to go from +2 to +1, then −3. (+2/+1) isn't settled, and came out 0.15 eV above the valence-band top and 1.89 eV below the conduction-band bottom. (+1/−3) isn't settled: at a charge of −2, the study in r²SCAN, with self-interaction taken out, traps its hole, and the hybrid binds it less than that study does, and by under 0.6 eV if at all, on a structure from that study. Whatever that state's energy, the charges −1 and −3 cross 0.21 eV above the valence-band top and 1.83 eV below the conduction-band bottom. The charge of +1 may not be stable at all, since the state at a charge of −2 may lie lower.", "Counting from the valence-band top, the study from r²SCAN's energies, in the same gap, has (+2/+1) at 0.14 eV; (+1/−2) unsettled at 0.39 eV; (−2/−3) at 0.58 eV. That study's energy at a charge of −2 isn't plain r²SCAN's, whose self-interaction tends to spread a carrier. The trapped hole's energy is taken from its orbital, as calculated in the same structure without that carrier. Not all of that study's levels are settled.", "At a charge of −3, its 8 nearest O (at first 2.47 Å away) move about 0.15 Å outwards. At a charge of +1, with two unpaired electrons and 92% of the atoms' spin on two O, its 8 nearest O (at first 2.47 Å away) move by up to 0.2 Å outwards and 0.8 Å inwards, and two O have formed a bond of 1.25 Å. At a charge of +2, with one unpaired electron and 78% of the atoms' spin on two O, one O atom nearby moves 1.7 Å towards the site, and then has 2 O at 1.33 to 1.39 Å, while one other O atom moves 1.6 Å.", "At a charge of +1, HSE06 leaves a force of 2.3 eV/Å, net of any in the perfect cell, on an atom, so that state might gain up to some tenths of an eV by relaxing. With self-interaction taken out, the study in r²SCAN traps a hole 0.58 eV from the valence-band top, at a charge of −2. Methods can differ by half an eV or more on such a carrier, even on one structure.", "At a charge of −1 or above, the vacancy's holes can bond the anions around it in many ways. So further starting structures brought those anions together, or moved one towards the empty site. The most promising new structures, if any, were also relaxed in r²SCAN, and count where it finds them clearly lower. A still lower one isn't ruled out. That near the valence-band top, and at so high a charge, (+2/+1) may not lie in the gap at all, given the error of the correction for the cell's size.", "These further numbers aren't settled. A state at a charge of −2 isn't counted, since a carrier is bound less than in r²SCAN with its self-interaction taken out. If it is counted, then by HSE06's own states, at +3, +2, +1, 0, −1, −2 and −3, the metastable (−2/−3) lies 0.12 eV above the valence-band top, and (+1/−3) lies 0.48 eV above the valence-band top.", "The remaining notes are on the crystal's structure and ground state.", "The ground state's band edges weren't searched for again with spin–orbit coupling, so its gap with that may be too wide."]}, "run_times": {"this_property": ["Our DFT code, r²SCAN single point, 2 runs (8 atoms): 6 s (64 k-points) and 10 s (256 k-points) on 4 vCPUs (Intel Xeon).", "Our DFT code, HSE06 single point with band energies (8 atoms, 64 k-points, bands at 1 k-point): 30 s on 16 vCPUs (Intel Xeon).", "Our DFT code, r²SCAN single point with band energies (8 atoms, 150 k-points, bands at 4 k-points): 7 s on 4 vCPUs (Intel Xeon).", "Our DFT code, r²SCAN DFPT Γ-point phonons, permittivity and Born charges with their ground state (8 atoms, 100 k-points, 400-point k-mesh for the field's response in a reduced basis, 864-point k-mesh for the sum of the electric susceptibility): 2.0 min on 16 vCPUs (AMD EPYC).", "pydefect, finite-size charge corrections, 51 runs: 2 to 4 s each on 4 vCPUs, summing to 1.9 min.", "Its runs, timed or not, include those on the perfect crystal, and the semilocal search for the defect's structures."]}}